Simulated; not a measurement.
{"formula": "C4H6AgN3", "space_group": "Pna2_1", "property": "effective masses", "method": {"name": "r²SCAN+rVV10 without spin–orbit coupling or phonons, as the bare bands' conductivity masses, averaged over each edge's carriers at 300 K", "program": "The DFT code and BoltzTraP2 26.3.1", "known_error": "In our tests against HSE06 with spin–orbit coupling, r²SCAN's mean masses were 8% off for the electrons of 12 semiconductors and 13% off for the holes of nine, which were mostly too light."}, "notes": ["A carrier's mass is the harmonic mean over directions.", "The distance to the next band is the least at one k-point, among the states within 0.1 eV of the edge.", "The remaining notes are on the crystal's structure and ground state.", "Another structure of this formula may hold other molecules, as an isomer does, and then isn't a form of the same compound.", "The gap in r²SCAN+rVV10 is typically 20 to 30% too narrow, by our tests."], "caution": "The crystal's structure or ground state is in some doubt; see the notes after the results.", "structure": {"cell": {"a": 6.796, "b": 8.207, "c": 9.495}, "sites": [["Ag", "4a", 0.1998, 0.22, 0], ["C", "4a", 0.0011, 0.0743, 0.2705], ["C", "4a", -0.0042, 0.3403, 0.573], ["C", "4a", 0.0048, 0.452, 0.7019], ["C", "4a", 0.2083, 0.4811, 0.7524], ["N", "4a", 0.0164, 0.9618, 0.369], ["N", "4a", 0.1684, 0.0916, 0.195], ["N", "4a", 0.2039, 0.9018, 0.3572], ["H", "4a", 0.0595, 0.4293, 0.175], ["H", "4a", 0.0831, 0.5996, 0.2875], ["H", "4a", 0.0355, 0.2155, 0.6007], ["H", "4a", 0.0971, 0.3824, 0.4911], ["H", "4a", 0.1298, 0.8539, 0.7529], ["H", "4a", 0.1521, 0.6605, 0.0288]], "relaxed_in": "r²SCAN+rVV10", "starting_structure": "a measured one from the Crystallography Open Database"}, "values": {"electron_mass_mₑ": 1.2, "electron_masses_by_direction_mₑ": {"along c": 0.79, "along b": 0.93, "along a": 8.8}, "electron_density_of_states_mass_mₑ": 1.7, "effective_density_of_conduction_states_at_300_K_per_cm3": 5.7e+19, "conduction_bottom_at": "Γ", "distance_to_the_next_conduction_band_eV": 0.0, "hole_mass_mₑ": 2.1, "hole_masses_by_direction_mₑ": {"along c": 1.2, "along b": 2.4, "along a": 4.4}, "hole_density_of_states_mass_mₑ": 2.2, "effective_density_of_valence_states_at_300_K_per_cm3": 7.9e+19, "valence_top_at": "Γ", "distance_to_the_next_valence_band_eV": 0.01}, "ground_state": {"method": "r²SCAN+rVV10", "program": "dft", "energy_above_hull_meV_per_atom": 195, "magnetic_order": "none"}, "notes_on_the_results": {"notes": ["The remaining notes are on the crystal's structure and ground state.", "Its volume ends 5% smaller than in the measured structure from which it began.", "Another structure of this formula, a measured one (COD 7200314) in space group I-42d, lies 16 meV per atom below the crystal."]}, "run_times": {"this_property": ["r²SCAN+rVV10 single point with band energies, 5 runs (56 atoms, 24 k-points): from 23 s (bands at 30 k-points) to 3.0 min (bands at 320 k-points) on 16 vCPUs (AMD EPYC), summing to 7.0 min.", "BoltzTraP2, band interpolation and Boltzmann transport (56 atoms, 7 bands, 438 irreducible k-points): 4 s on 4 vCPUs (AMD EPYC).", "Together these used 1.9 vCPU-hours."]}}